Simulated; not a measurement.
{"formula": "BaSn2Cl6", "space_group": "C2/m", "property": "refractive index and optical absorption", "method": {"name": "r²SCAN+rVV10 by independent particles, moved to HSE06's gap, without excitons, local fields, phonons or spin–orbit coupling", "program": "dft", "known_error": "In our tests on 54 crystals with direct gaps over 1.2 eV, it missed the refractive index measured below the gap by 3% on average, while Abbe numbers were about a quarter too high, and absorption near the edge was often only half the measured."}, "notes": ["Local fields would lower the index and the absorption most for light polarised perpendicular to its layers. In our tests on four layered semiconductors, that index less the one within the layers was 0.2 to 0.6 too high, so a large birefringence may be half the real one, and a small one many times too small or of the wrong sign.", "The onsets share the error of HSE06's gap. In our tests on 31 oxides and halides of Zn, Cd, Ga, In, Ge, Sn or Sb, HSE06's gap was nearly always narrower than the measured one, by 0.55 eV on average.", "If this is a halide perovskite, its gap with the coupling is far too narrow: in our tests by 0.5 eV with germanium, and in static cubic cells by 1.1 to 2.1 with tin and 1.5 with lead.", "Coordinates of k are in the reciprocal axes of the conventional cell.", "The remaining notes are on the crystal's structure and ground state.", "The gap of a halide in r²SCAN+rVV10 is typically 25 to 35% too narrow, by our tests."], "caution": "Some of these results are doubtful; see the notes after them.", "values": {"refractive_index_at_long_wavelengths": 1.99, "electronic_permittivity": 3.98, "refractive_index_at_589_nm": 2.07, "refractive_index_at_589_nm_by_polarisation": {"at 15° from a": 1.98, "at 39° from c": 2.04, "along b": 2.19}, "birefringence_at_long_wavelengths": 0.158, "birefringence_at_589_nm": 0.204, "abbe_number": 17, "onset_of_direct_absorption_at_1_per_μm_eV": 4.03, "onset_above_band_gap_eV": 0.05, "onset_of_direct_absorption_at_10_per_μm_eV": 4.12, "direct_absorption_at_589_nm_per_μm": 0, "efficiency_of_an_ideal_solar_cell_0.5_μm_thick_by_direct_absorption_percent": 0.0}, "structure": {"cell": {"a": 11.079, "b": 5.437, "c": 9.778, "beta": 114.28}, "sites": [["Ba", "2a", 0, 0, 0], ["Sn", "4i", 0.2201, 0, 0.6545], ["Cl", "4i", 0.0012, 0, 0.6789], ["Cl", "4i", 0.2889, 0, 0.293], ["Cl", "4i", 0.3329, 0, 0.9476]], "relaxed_in": "r²SCAN+rVV10", "starting_structure": "a calculated one from the Alexandria database"}, "ground_state": {"method": "r²SCAN+rVV10", "program": "dft", "energy_above_hull_meV_per_atom": 49, "magnetic_order": "none"}, "notes_on_the_results": {"notes": ["Every transition is moved up by 0.51 eV, which makes the least direct gap 4.00 eV, as in HSE06. That is also its band gap, to within 0.02 eV.", "The transition across r²SCAN+rVV10's least direct gap, at a point near k = (0, 0.41, 0.49), is weak: its Kane energy 2|p|²/m is 0.58 eV, as a mean over polarisations. The first transition at that point whose mean Kane energy is 1 eV or more lies 0.12 eV higher.", "Some polarisation reaches 1 per μm at 4.00 eV, and at 4.41 eV all of them do, a spread of 0.41 eV. The first polarisation lies at 20° from c and the last at 41° from a, 87° apart.", "Up to 11 eV, the mean ε₂, smoothed by 0.1 eV, has peaks of 3.9 at 4.5 eV, 4.0 at 5.0 eV and 5.0 at 6.6 eV.", "Spin–orbit coupling, which is left out, narrows the least direct gap by 0.06 eV, and may move the onsets by as much.", "The remaining notes are on the crystal's structure and ground state.", "The crystal's relaxation moved far from the starting structure."]}, "run_times": {"this_property": ["HSE06 single point with band energies (9 atoms, 24 k-points, bands at 7 k-points): 19 s on 16 vCPUs (AMD EPYC).", "r²SCAN+rVV10 single point with independent-particle optics (9 atoms, 72 k-points, 36-point k-mesh for the optics, 93 bands, k·p interpolation between the k-points): 40 s on 4 vCPUs (AMD EPYC).", "r²SCAN+rVV10 single point with independent-particle optics (9 atoms, 72 k-points, 1 k-point for the optics, 26 empty bands): 18 s on 4 vCPUs (AMD EPYC).", "Together these used 8.9 vCPU-minutes."]}}